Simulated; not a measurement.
{"reaction": "SiH3(tBu) → SiH2 + isobutane", "what": "Reductive elimination of H–tBu from (tert-butyl)silane, in the gas", "ligands": {"tBu": "tert-butyl"}, "about": "Each species is calculated as one uncharged molecule in vacuum, in its lowest form found, whatever its form in a real solid, liquid or vapour. Molecules are chosen to fill series, and some have never been made.", "series": ["Reductive elimination of H–tBu from MH3(tBu), in the gas", "Reductive elimination of H–X from SiH3X, in the gas"], "method": {"program": "The DFT code, in Gaussian basis sets, with all electrons and scalar relativity (X2C).", "structures": "Shapes, conformers and spins were searched with the learned potential OrbMol-v2. The lowest few of each spin were then relaxed in PBE0-D3(BJ), which also gave the harmonic vibrations. That used x2c-TZVPPall on C and H, and the energies' basis on other atoms.", "energies": "Single points on those structures, each with a search for lower electronic states, in x2c-TZVPPall (quadruple zeta from K on) with added diffuse functions, and with no counterpoise correction. Open shells are unrestricted, and so is a singlet where that lowers it. Each species has the spin that is lowest in ωB97M-V, which is the main method. ωB97M(2) is a double hybrid.", "CCSD(T)": "On restricted Hartree–Fock orbitals, in x2c-TZVPPall, plus MP2's change on going to x2c-QZVPPall with added diffuse functions. Hf to Hg instead have cc-pwCVTZ-PP and cc-pwCVQZ-PP, with core potentials. The valence is correlated, with any shells just under it, and the rest is frozen. It isn't extrapolated to a complete basis.", "thermal_terms": "An ideal gas at 1 bar, of rigid rotors with PBE0-D3(BJ)'s unscaled harmonic vibrations. The entropy of modes under about 100 cm⁻¹ is damped by Grimme's formula. Only one conformer counts, so entropies and free energies of floppy molecules are rough. All the methods share these terms, and the spin–orbit shift.", "charges_and_bond_orders": "Intrinsic charges and spin populations come from the DFT code's own form of intrinsic atomic orbitals, and bond orders are Wiberg–Mayer indices in similar orbitals.", "spin_orbit_coupling": "Only degenerate radicals' first-order lowering is counted, from their PBE0 orbitals, or for a free atom from the DFT code's built-in PBE atom."}, "check_against_measurements": "On 16 measured enthalpies of reductive elimination (of H2, CH4, SiH4 or a halogen, mostly from groups 13 and 14), ωB97M-V is off by a mean of 11 kJ/mol (3.7%), and passes the marks that were set beforehand. Its changes between like molecules are 14% off, and 16 of the 16 clear ones have the right sign. The other methods' mean errors are PBE0-D3(BJ) 2.6% on 17, r²SCAN-D4 5.1% on 17, ωB97M(2) 2.3%, CCSD(T) 2.1% on 17. Cases that the two ωB97M functionals were probably fitted to don't count for those.", "check_of_the_search": "Of 139 random reactions that were searched again, with 2.5 times the effort and other random starts, 0 of 263 species and 2 of 32 saddles came out over 4 kJ/mol lower. The largest fall in a barrier was 41 kJ/mol (13%). The reaction enthalpies moved by a mean of 0.1 kJ/mol (0.04%). That leaves out 1 whose repeat hadn't ended.", "products_less_reactants": {"enthalpy_at_298_K_kJ_per_mol": {"ωB97M-V": 213.4, "PBE0-D3(BJ)": 227.7, "r²SCAN-D4": 233.5, "ωB97M(2)": 217.8, "CCSD(T)": 214.3}, "agreement": "The 5 values agree on its sign. They span 20 kJ/mol, or 9% of ωB97M-V's.", "its_parts_kJ_per_mol": {"ωB97M-V electronic energy": 216.3, "spin–orbit shift": 0.0, "PBE0-D3(BJ) zero-point energy": -6.9, "heating to 298 K": 3.9}, "PBE0-D3(BJ)_entropy_at_298_K_J_per_mol_K": 159, "ωB97M-V_Gibbs_energy_at_1_bar_kJ_per_mol": {"298 K": 166, "500 K": 134, "700 K": 104}, "D3(BJ)_dispersion's_part_of_PBE0's_value_kJ_per_mol": 11.7}, "barrier": {"path": "One step, in the reactant's spin, in which a hydrogen moves from the centre to the ligand, which leaves. No other mechanism was searched, and one may be faster.", "search": "It's the lowest found in 16 tries with the learned potential OrbMol-v2, refined in PBE0-D3(BJ). Only the potential's own saddle, which lies close by, was followed downhill to both sides.", "check_against_measurements": "A check on 9 measured activation energies (of β-hydride elimination from alkyls of B, Al and Ga, and of the decay of SiH4, Si2H6 and GeH4) missed its marks, as only 5 gave a saddle in PBE0. With ωB97M-V added for such saddles, 9 of the same cases give one, and ωB97M-V is off by a mean of 10 kJ/mol (6.3%), and most on Si2H6, whose saddle lies under its products. Its changes between like molecules are 83% off, and too few are clear for a verdict.", "from_the_separate_reactants_to_the_saddle_without_tunnelling": {"enthalpy_at_298_K_kJ_per_mol": {"ωB97M-V": 290.0, "PBE0-D3(BJ)": 273.3, "r²SCAN-D4": 263.6, "ωB97M(2)": 291.4, "CCSD(T)": 279.9}, "agreement": "The 5 values agree on its sign. They span 28 kJ/mol, or 10% of ωB97M-V's.", "its_parts_kJ_per_mol": {"ωB97M-V electronic energy": 296.4, "spin–orbit shift": 0.0, "PBE0-D3(BJ) zero-point energy": -6.8, "heating to 298 K": 0.4}, "PBE0-D3(BJ)_entropy_at_298_K_J_per_mol_K": 13, "ωB97M-V_Gibbs_energy_at_1_bar_kJ_per_mol": {"298 K": 286, "500 K": 284, "700 K": 282}, "D3(BJ)_dispersion's_part_of_PBE0's_value_kJ_per_mol": -0.9}, "saddle_in_PBE0-D3(BJ)": {"imaginary_wavenumber_cm⁻¹": 1056, "breaking": [{"bond": "Si–H", "length_Å": 1.489, "order": 0.74}, {"bond": "Si–C", "length_Å": 2.375, "order": 0.69}], "forming": [{"bond": "C–H", "length_Å": 1.607, "order": 0.21}], "moving_hydrogen's_intrinsic_charge_e": 0.03, "centre's_intrinsic_charge_e": 0.16, "atoms_Å": "Si 0.000 0.000 0.000; H -1.281 0.549 -0.523; H 0.366 0.688 1.269; H 1.048 0.242 -1.029; C 1.879 2.306 1.253; C 0.455 2.206 0.751; C -0.561 2.629 1.789; C 0.277 2.992 -0.534; H 2.030 1.754 2.184; H 2.590 1.931 0.515; H 2.123 3.357 1.447; H -0.446 2.083 2.728; H -0.434 3.696 2.008; H -1.581 2.483 1.432; H 0.466 4.054 -0.315; H 0.979 2.681 -1.306; H -0.734 2.908 -0.930"}}, "rates": {"method": "Transition-state theory for this one path, with no tunnelling or recrossing. It's capped where the step or its reverse would outrun the collisions of hard spheres 5 Å across. It's the forward rate alone, in the high-pressure limit, so a small molecule at a reactor's pressure can be far slower, and a surface far faster. The rates aren't checked against measurements, and an error of 10 kJ/mol changes one 8-fold at 300 °C. The methods share their entropies, whose error can be tenfold too, and isn't in the spread.", "200 °C": {"log10_of_the_rate_per_s": {"ωB97M-V": -18.4, "PBE0-D3(BJ)": -16.5, "r²SCAN-D4": -15.5, "ωB97M(2)": -18.5, "CCSD(T)": -17.3}, "spread_across_methods_in_powers_of_ten": 3.1, "in_ωB97M-V": {"set_by": "the saddle", "ΔH_kJ_per_mol": 290, "log10_of_the_prefactor_of_exp(−ΔH/RT)_per_s": 13.6}}, "300 °C": {"log10_of_the_rate_per_s": {"ωB97M-V": -12.7, "PBE0-D3(BJ)": -11.2, "r²SCAN-D4": -10.3, "ωB97M(2)": -12.9, "CCSD(T)": -11.8}, "spread_across_methods_in_powers_of_ten": 2.5, "in_ωB97M-V": {"set_by": "the saddle", "ΔH_kJ_per_mol": 289, "log10_of_the_prefactor_of_exp(−ΔH/RT)_per_s": 13.6}}, "400 °C": {"log10_of_the_rate_per_s": {"ωB97M-V": -8.8, "PBE0-D3(BJ)": -7.5, "r²SCAN-D4": -6.7, "ωB97M(2)": -8.9, "CCSD(T)": -8.0}, "spread_across_methods_in_powers_of_ten": 2.2, "in_ωB97M-V": {"set_by": "the saddle", "ΔH_kJ_per_mol": 289, "log10_of_the_prefactor_of_exp(−ΔH/RT)_per_s": 13.6}}}, "species": [{"species": "SiH3(tBu)", "name": "(tert-butyl)silane", "formula": "C4H12Si", "spin": "singlet", "starts_relaxed": {"by the learned potential": 16, "by DFT, until clearly higher": 1}, "in_PBE0-D3(BJ)": {"bonds_to_the_centre": [{"ligand": "H", "count": 3, "distances_Å": {"Si–H": 1.489}, "bond_order": 0.96, "relaxed_force_constant_N_per_m": 278, "ligand's_intrinsic_charge_e": -0.13}, {"ligand": "tBu", "count": 1, "distances_Å": {"Si–C": 1.891}, "bond_order": 0.88, "relaxed_force_constant_N_per_m": 261, "ligand's_intrinsic_charge_e": -0.23}], "angles_degrees": {"C–Si–H": [110], "H–Si–H": [109]}, "centre's_charge_e": {"intrinsic": 0.61, "Bader": 2.69}, "dipole_moment_D": 0.83, "highest_filled_level_eV": -7.88, "orbital_gap_eV": 7.65, "zero_point_energy_kJ_per_mol": 382.7, "entropy_at_298_K_J_per_mol_K": 341, "strongest_harmonic_infrared_bands_[cm⁻¹,km/mol]": [[919, 221], [942, 85], [2204, 318], [3022, 101], [3092, 74]], "atoms_Å": "Si 0.000 0.000 0.000; H -1.371 -0.118 -0.569; H 0.115 -0.935 1.153; H 0.982 -0.410 -1.042; C 1.744 1.866 1.134; C 0.332 1.777 0.556; C -0.689 2.168 1.622; C 0.207 2.710 -0.647; H 1.869 1.212 2.000; H 2.502 1.595 0.395; H 1.953 2.890 1.461; H -0.625 1.521 2.501; H -0.510 3.196 1.955; H -1.712 2.118 1.241; H 0.397 3.745 -0.342; H 0.926 2.461 -1.431; H -0.794 2.674 -1.085"}}, {"species": "SiH2", "name": "silylene", "formula": "H2Si", "spin": "singlet", "spins_tried": ["singlet", "triplet"], "starts_relaxed": {"by the learned potential": 14, "by DFT, until clearly higher": 6}, "in_PBE0-D3(BJ)": {"bonds_to_the_centre": [{"ligand": "H", "count": 2, "distances_Å": {"Si–H": 1.525}, "bond_order": 0.98, "relaxed_force_constant_N_per_m": 239, "ligand's_intrinsic_charge_e": -0.12}], "angles_degrees": {"H–Si–H": [91]}, "centre's_charge_e": {"intrinsic": 0.23, "Bader": 1.36}, "dipole_moment_D": 0.16, "highest_filled_level_eV": -6.89, "orbital_gap_eV": 3.77, "zero_point_energy_kJ_per_mol": 30.5, "entropy_at_298_K_J_per_mol_K": 208, "strongest_harmonic_infrared_bands_[cm⁻¹,km/mol]": [[1009, 74], [2042, 479]], "atoms_Å": "Si 0.000 0.000 0.000; H -1.239 -0.856 0.246; H 0.580 -1.053 -0.939"}}, {"species": "isobutane", "name": "isobutane", "formula": "C4H10", "smiles": "CC(C)C", "spin": "singlet"}], "run_times": ["search over shapes, conformers and spins, with the learned potential OrbMol-v2, 3 runs (3 to 17 atoms): 11 to 24 s each on 4 vCPUs (AMD EPYC).", "PBE0-D3(BJ) relaxations and vibrations, in the DFT code (17 atoms): 45 s on 8 vCPUs (AMD EPYC).", "single points in four functionals, with PBE0's charges and bond orders, in the DFT code, 2 runs (17 atoms): 44 to 70 s each on 8 vCPUs (AMD EPYC).", "PBE0-D3(BJ) relaxations and vibrations, in the DFT code, 2 runs (3 to 14 atoms): 23 to 44 s each on 4 vCPUs (AMD EPYC, Intel Xeon).", "single points in four functionals, with PBE0's charges and bond orders, in the DFT code, 2 runs (3 to 14 atoms): 11 to 52 s each on 4 vCPUs (AMD EPYC).", "CCSD(T) in a triple-zeta basis, and MP2 in a quadruple-zeta one, in the DFT code, 3 runs (14 to 17 atoms): 26 to 59 s each on 16 vCPUs (AMD EPYC).", "CCSD(T) in a triple-zeta basis, and MP2 in a quadruple-zeta one, in the DFT code (3 atoms): 5 s on 4 vCPUs (AMD EPYC).", "search for the saddle point, with the learned potential OrbMol-v2 (17 atoms): 160 s on 4 vCPUs (AMD EPYC).", "PBE0-D3(BJ) saddle search and vibrations, in the DFT code (17 atoms): 57 s on 8 vCPUs (AMD EPYC)."]}